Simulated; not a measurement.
{"formula": "CuGa(SO4)2", "space_group": "C2/m", "property": "refractive index and optical absorption", "method": {"name": "r²SCAN by independent particles, moved to HSE06's gap, without excitons, local fields, phonons or spin–orbit coupling", "program": "dft", "known_error": "In our tests on 54 crystals with direct gaps over 1.2 eV, it missed the refractive index measured below the gap by 3% on average, while Abbe numbers were about a quarter too high, and absorption near the edge was often only half the measured."}, "notes": ["The onsets share the error of HSE06's gap. In our tests on 80 compounds of Cu or Ag, HSE06 missed the measured gap by 0.35 eV on average, and was usually too narrow.", "The remaining notes are on the crystal's structure and ground state.", "r²SCAN binds monovalent Cu in oxides too weakly against divalent Cu and the metal, by about 0.1 eV for each Cu atom in our test against measurement. So it makes Cu₂O unstable against CuO and Cu, though the real one is stable.", "r²SCAN puts Cu's and Ag's filled d levels too high, so such a compound's gap is typically 0.8 to 1.5 eV too narrow, and can close."], "values": {"refractive_index_at_long_wavelengths": 1.65, "electronic_permittivity": 2.72, "refractive_index_at_589_nm": 1.67, "refractive_index_at_589_nm_by_polarisation": {"along b": 1.66, "at 23° from a": 1.66, "at 32° from c": 1.68}, "birefringence_at_long_wavelengths": 0.025, "birefringence_at_589_nm": 0.027, "abbe_number": 53, "onset_of_direct_absorption_at_1_per_μm_eV": 4.33, "onset_above_band_gap_eV": 0.58, "onset_of_direct_absorption_at_10_per_μm_eV": 7.32, "direct_absorption_at_589_nm_per_μm": 0, "efficiency_of_an_ideal_solar_cell_0.5_μm_thick_by_direct_absorption_percent": 0.0}, "structure": {"cell": {"a": 8.051, "b": 5.131, "c": 7.43, "beta": 99.29}, "sites": [["Cu", "2a", 0, 0, 0], ["Ga", "2c", 0, 0, 0.5], ["S", "4i", 0.3256, 0, 0.2922], ["O", "4i", 0.2254, 0, 0.1109], ["O", "4i", 0.226, 0, 0.4422], ["O", "8j", 0.064, 0.2655, 0.6899]], "relaxed_in": "r²SCAN", "starting_structure": "a calculated one, made by putting other elements into a structure from the Materials Project or the Crystallography Open Database and relaxing it with the learned potential PET-OMat"}, "ground_state": {"method": "r²SCAN", "program": "dft", "energy_above_hull_meV_per_atom": 41, "magnetic_order": "none"}, "notes_on_the_results": {"notes": ["Every transition is moved up by 1.59 eV, which makes the least direct gap 3.92 eV, as in HSE06. The band gap in HSE06 is 3.75 eV, and without phonons nothing is absorbed between the two.", "The transition across r²SCAN's least direct gap, at Γ, is forbidden or nearly so: its Kane energy 2|p|²/m is under 0.01 eV. No transition at that point up to 3.0 eV higher has a mean Kane energy of 1 eV.", "Direct absorption that is under 1 per μm, but can still matter in a thick piece, begins at the least direct gap of 3.92 eV.", "Some polarisation reaches 1 per μm at 4.12 eV, and at 4.70 eV all of them do, a spread of 0.58 eV. The first polarisation lies at 33° from c and the last along b, 90° apart.", "Up to 11 eV, the mean ε₂, smoothed, has peaks of 0.38 at 4.7 eV, 0.39 at 6.2 eV and 1.7 at 9.8 eV."]}, "run_times": {"this_property": ["HSE06 single point with band energies (12 atoms, 64 k-points, bands at 4 k-points): 18 s on 16 vCPUs (AMD EPYC).", "r²SCAN single point with independent-particle optics, 2 runs (12 atoms, 108 k-points): 14 s (1 k-point for the optics, 18 empty bands) and 2.7 min (35 empty bands) on 4 vCPUs (AMD EPYC).", "Together these used 17 vCPU-minutes."]}}